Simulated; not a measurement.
{"formula": "MgZn2BeO4", "space_group": "I-42m", "property": "Seebeck coefficient against doping and temperature", "of": {"carriers": "electrons"}, "method": {"name": "Boltzmann equation at a constant relaxation time, on HSE06's bands with spin–orbit coupling, as our own script fitted them to its levels and r²SCAN's", "program": "The DFT code and BoltzTraP2 26.3.1", "known_error": "In our only tests with gaps over 1 eV in r²SCAN, on three oxides and TiCoSb, whose gaps reach 2.2 eV, it fell short of all 14 measured coefficients, typically by a third."}, "notes": ["BoltzTraP2 interpolated the bands from 130 k-points that symmetry leaves distinct, and misses further points near the edges by about 1 meV.", "Each mass is that of one parabolic band with as many electrons and the same conductivity or Seebeck coefficient.", "The values without an axis are for grains of all orientations side by side.", "While one sign of carrier conducts, the coefficient depends on how the relaxation time changes with energy, and not on its length. The second set of values has scattering in proportion to the density of states, which in doped crystals missed measurements by more, nearly always falling short, and sometimes had the wrong sign.", "The highest power factor is sought among the dopings of 10¹⁷ to 10²¹ per cm³ that give the coefficient the carriers' own sign, and leave the Fermi level within 0.5 eV of the gap.", "Doping only moves the Fermi level in the static crystal's bands, which is crude at 10²¹ per cm³. Phonon drag and polarons are left out, and whether the crystal can be so doped or so heated isn't calculated.", "The remaining notes are on the crystal's structure and ground state.", "The gap in r²SCAN is typically 20 to 30% too narrow, by our tests."], "caution": "Some of these results are doubtful; see the notes after them.", "values": {"net_doping_per_cm3": [1e+18, 1e+19, 1e+20, 1e+21], "seebeck_coefficient_microvolt_per_K": {"300 K": [-355, -170, -48, null], "600 K": [-445, -251, -92, null], "900 K": [-498, -303, -128, null]}, "seebeck_coefficient_with_scattering_by_density_of_states_microvolt_per_K": {"300 K": [-306, -130, -28, null], "600 K": [-396, -205, -59, null], "900 K": [-448, -254, -88, null]}, "seebeck_coefficient_by_axis_microvolt_per_K": {"a": {"300 K": [-355, -170, -48, null], "600 K": [-444, -251, -92, null], "900 K": [-498, -302, -128, null]}, "c": {"300 K": [-355, -170, -48, null], "600 K": [-445, -252, -92, null], "900 K": [-499, -303, -129, null]}}, "conductivity_over_relaxation_time_1e18_per_ohm_m_s": {"300 K": [0.081, 0.81, 7.6, null], "600 K": [0.079, 0.79, 7.4, null], "900 K": [0.077, 0.76, 7.3, null]}, "conductivity_over_relaxation_time_by_axis_1e18_per_ohm_m_s": {"a": {"300 K": [0.081, 0.81, 7.5, null], "600 K": [0.079, 0.78, 7.4, null], "900 K": [0.076, 0.76, 7.3, null]}, "c": {"300 K": [0.082, 0.81, 7.7, null], "600 K": [0.08, 0.79, 7.5, null], "900 K": [0.078, 0.77, 7.4, null]}}, "fermi_level_above_the_conduction_band_bottom_eV": {"300 K": [-0.04, 0.04, 0.22, null], "600 K": [-0.14, -0.01, 0.21, null], "900 K": [-0.25, -0.07, 0.19, null]}, "conductivity_mass_in_electron_masses": {"300 K": [0.35, 0.35, 0.37, null], "600 K": [0.36, 0.36, 0.38, null], "900 K": [0.37, 0.37, 0.39, null]}, "seebeck_mass_in_electron_masses": {"300 K": [0.34, 0.34, 0.35, null], "600 K": [0.34, 0.34, 0.35, null], "900 K": [0.35, 0.35, 0.35, null]}, "highest_power_factor_over_relaxation_time_1e10_W_per_m_K2_s": {"300 K": 2.4, "600 K": 6.7, "900 K": 12}, "doping_at_that_power_factor_per_cm3": {"300 K": 2e+19, "600 K": 5e+19, "900 K": 9e+19}, "seebeck_coefficient_at_that_power_factor_microvolt_per_K": {"300 K": -130, "600 K": -134, "900 K": -136}, "gap_of_these_bands_eV": 3.98}, "structure": {"cell": {"a": 4.387, "c": 8.591}, "sites": [["Mg", "2a", 0, 0, 0], ["Zn", "4d", 0, 0.5, 0.25], ["Be", "2b", 0, 0, 0.5], ["O", "8i", 0.2212, 0.2212, 0.3888]], "relaxed_in": "r²SCAN", "starting_structure": "a calculated one from the Alexandria database"}, "ground_state": {"method": "r²SCAN", "program": "dft", "energy_above_hull_meV_per_atom": 76, "magnetic_order": "none"}, "notes_on_the_results": {"notes": ["The bands are r²SCAN's, corrected by a fit to HSE06's own levels at 59 k-points. Near the edges the fit misses a point that is left out of it by about 1 meV, on average.", "The bands have a gap of 3.98 eV, against a gap of 2.77 eV in r²SCAN with spin–orbit coupling.", "Within 0.3 eV of their bottom, the conduction bands have minima at Γ (one valley).", "A null Seebeck coefficient at one doping is where the Fermi level would lie over 0.5 eV beyond the gap, which wasn't calculated."]}, "run_times": {"this_property": ["r²SCAN+SOC single point with band energies, 2 runs (8 atoms, 128 k-points): 7 s (bands at 50 k-points) and 9 s (bands at 81 k-points) on 16 vCPUs (AMD EPYC).", "r²SCAN+SOC single point with band energies, 3 runs (8 atoms, 128 k-points): from 9 s (bands at 4 k-points) to 14 s (bands at 19 k-points) on 4 vCPUs (AMD EPYC), summing to 35 s.", "Gaussian-process model of a hybrid's correction to the bands, 3 runs: 1 to 2 s each on 4 vCPUs (AMD EPYC), summing to 4 s.", "HSE06+SOC single point with band energies, 2 runs (8 atoms, 75 k-points, light settings): 30 s (bands at 27 k-points) and 33 s (bands at 20 k-points) on 16 vCPUs (AMD EPYC).", "BoltzTraP2, band interpolation and Boltzmann transport (8 atoms, 12 bands, 130 irreducible k-points): 7 s on 4 vCPUs (AMD EPYC).", "BoltzTraP2, band interpolation and search for valleys (8 atoms, 12 bands, 130 irreducible k-points): 4 s on 4 vCPUs (AMD EPYC).", "Together these used 24 vCPU-minutes."]}}